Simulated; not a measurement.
{"formula": "CaCoRuGe2", "space_group": "I-4m2", "property": "magnetic ground state among collinear orders", "method": {"name": "r²SCAN", "program": "dft", "known_error": "On metals of V to Ni other than oxides and halides in our tests, it told rightly whether a magnet has a net moment or is an antiferromagnet in 82 of 96, made strong magnets' net moments 14% too large on average, and gave moments to 13 of 22 that have no magnetic order. Its competing phases and elements may have used any of our builds. Put on one zero, their energies agreed within 0.13 meV per atom in nine of ten, but about one magnetic run in fifty ended in another state."}, "notes": ["The moments are spins alone, and a site's is that within a sphere whose radius is about 0.4 of its atom's shortest bond.", "r²SCAN puts the magnetic metals Cr, Fe and Co too low in energy beside many of their compounds, so one that has been made can seem unstable, most of all where that element is among its competing phases.", "Plain r²SCAN's moments in the antiferromagnetic metals that we tested were about right where the measured ones are large, but 1 to 2 μB too high where those are about 2 μB or less. Plain r²SCAN also gives moments, small or large, to many metals that have no magnetic order."], "caution": "Some of these results are doubtful; see the notes after them.", "values": {"magnetic_order": "antiferromagnetic", "kind_of_order_is_decided_in_this_method": false, "net_moment_μB_per_formula_unit": 0.0, "site_moments_μB": {"Co": [0.64, -0.64]}, "list_of_orders": [{"order": "the ground state's order (spins opposed in half of the Co–Co pairs at 4.09 Å)", "energy_meV_per_magnetic_atom": -3.7}, {"order": "no moments", "energy_meV_per_magnetic_atom": 0}]}, "structure": {"cell": {"a": 4.086, "c": 10.249}, "sites": [["Ca", "2a", 0, 0, 0], ["Co", "2c", 0, 0.5, 0.25], ["Ru", "2d", 0, 0.5, 0.75], ["Ge", "4e", 0, 0, 0.3689]], "relaxed_in": "r²SCAN", "starting_structure": "a calculated one, made by putting other elements into a structure from the Materials Project or the Crystallography Open Database and relaxing it with the learned potential PET-OMat"}, "ground_state": {"method": "r²SCAN", "program": "dft", "energy_above_hull_meV_per_atom": 11}, "notes_on_the_results": {"notes": ["By their coarse meshes of k-points, the list's energies can be several meV off.", "The magnetic order is undecided, since the lowest states are too close to rank with confidence. The values are for one of them. Spins are opposed in half of the Co–Co pairs at 4.09 Å and in all at 5.78 Å. The spins form alternating (101) layers, 3.8 Å apart. Only some starts reach its moments, and DFT often gives such a metal moments that the real one lacks, so this one's may not be real.", "This is the lowest state found from seven collinear starts. The list's distances and energies, per Co, are from rougher runs with fewer k-points, on the structure relaxed from parallel spins. With the two compared states relaxed and with the full k-points, this state lies 2.9 meV per Co below the state without moments."]}}